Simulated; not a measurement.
{"formula": "LiTlPbCl6", "space_group": "P-31c", "property": "spin–orbit splittings at the band edges", "method": {"name": "r²SCAN with spin–orbit coupling", "program": "dft", "known_error": "In our tests on 11 semiconductors with no atom heavier than tellurium, r²SCAN's split-off energies were typically 5% under the measured ones (in Carrier and Wei, arXiv:cond-mat/0403409), while its gaps are usually too narrow, and its spin splittings have had only one test against measurement (Sakano et al., arXiv:1205.3005)."}, "notes": ["The bands, and so the gap, were made self-consistent with spin–orbit coupling, with no atom moved.", "The crystal has an inversion, which with time reversal keeps every level twofold, so no band's spins are split.", "Coordinates of k are in the reciprocal axes of the conventional cell.", "The remaining notes are on the crystal's structure and ground state.", "The gap of a halide in r²SCAN+rVV10 is typically 25 to 35% too narrow, by our tests."], "values": {"r²SCAN_gap_without_the_coupling_eV": 2.19, "r²SCAN_gap_with_the_coupling_eV": 2.14, "valence_top_at": "near k = (0.33, 0.33, 0.33)", "conduction_bottom_at": "M", "valence_spin_splitting_meV": 0, "valence_spin_splitting_coefficient_α_eV_Å": 0, "conduction_spin_splitting_meV": 0, "conduction_spin_splitting_coefficient_α_eV_Å": 0}, "structure": {"cell": {"a": 6.596, "c": 12.407}, "sites": [["Li", "2c", "1/3", "2/3", 0.25], ["Tl", "2d", "2/3", "1/3", 0.25], ["Pb", "2b", 0, 0, 0], ["Cl", "12i", 0.0066, 0.3644, 0.1317]], "relaxed_in": "r²SCAN+rVV10", "starting_structure": "a calculated one from the Alexandria database"}, "ground_state": {"method": "r²SCAN+rVV10", "program": "dft", "energy_above_hull_meV_per_atom": 20, "magnetic_order": "none"}, "notes_on_the_results": {"notes": ["Without the coupling, neither edge is a threefold level that lies clear of the other bands, so no split-off energy is given."]}, "run_times": {"this_property": ["r²SCAN single point, 2 runs (18 atoms): 11 s (32 k-points) and 24 s (108 k-points) on 4 vCPUs (Intel Xeon).", "r²SCAN single point with band energies, 2 runs (18 atoms, 32 k-points): 9 s (bands at 28 k-points) and 10 s (bands at 31 k-points) on 16 vCPUs (Intel Xeon).", "r²SCAN single point with band energies (18 atoms, 32 k-points, bands at 15 k-points): 26 s on 4 vCPUs (Intel Xeon).", "r²SCAN+SOC single point with band energies (18 atoms, 32 k-points, with a search for the band edges over many further k-points): 18 s on 16 vCPUs (Intel Xeon).", "Together these used 14 vCPU-minutes."]}}